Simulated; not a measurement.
{"formula": "Nb3As", "space_group": "P4_2/n", "property": "relaxed structure and formation energy", "method": {"name": "r²SCAN", "program": "dft", "known_error": "On compounds other than oxides and halides in our tests, it missed measured formation enthalpies by 0.06 eV per atom and volumes by 1.6% on average. Its competing phases and elements may have used any of our builds. Put on one zero, their energies agreed within 0.13 meV per atom in nine of ten, but about one magnetic run in fifty ended in another state."}, "notes": ["A learned potential took the relaxation's first steps, and DFT finished it. No distortion of lower symmetry was looked for, except any that an order of spins or orbitals brings, so the crystal may be unstable against one.", "The hull is built from a list of measured and predicted phases of these elements, in the same method. Most of those were relaxed by a learned potential and then loosely by DFT, which in a few left the potential's cell as it was.", "In our tests the cohesive energies of 22 transition metals missed by 0.4 eV per atom on average, and a compound carries its elements' errors in proportion.", "The states at the Fermi level are averaged over about 0.1 eV.", "A label such as Nb1 counts that element's sites, in the structure's order.", "The formation energy is relative to bcc Nb and black As (not its usual form)."], "values": {"formation_energy_eV_per_atom": -0.508, "energy_above_hull_meV_per_atom": 0, "cohesive_energy_eV_per_atom": 6.05, "band_gap_eV": 0.0, "states_at_fermi_level_per_eV_per_atom": 0.6, "unenhanced_sommerfeld_coefficient_mJ_per_K2_per_mol_of_atoms": 1.41, "density_g_per_cm3": 8.46, "volume_Å3_per_atom": 17.36, "magnetic_order": "none", "dimensions_of_bonding": 3, "is_polar": false, "nearest_neighbours_Å": {"Nb–Nb": 2.6, "Nb–As": 2.61}, "neighbours": {"Nb1": "3 As (1 at 2.62, 1 at 2.68 and 1 at 2.96 Å) and 11 Nb at 2.86 to 3.53 Å [1 more As at 3.68 Å]", "Nb2": "4 As (1 at 2.61, 2 at 2.68 and 1 at 2.69 Å) and 11 Nb at 2.89 to 3.56 Å", "Nb3": "12 Nb (1 at 2.60 and 11 at 3.03 to 3.25 Å) and 2 As at 2.64 and 2.67 Å", "As": "9 Nb at 2.61 to 2.96 Å"}, "lowest_mixture_of_other_formulas": [{"formula": "Nb2As", "space_group": "Pnnm", "share_of_atoms": 0.75, "formation_energy_eV_per_atom": -0.64, "structure_is_by_analogy": true}, {"formula": "Nb", "share_of_atoms": 0.25}], "energy_above_that_mixture_meV_per_atom": -29}, "measured": ["Measured at an unlisted temperature: a = 10.294 Å and c = 5.199 Å (Waterstrat et al., Acta Crystallographica B 31, 2765, 1975; COD 2106743). The relaxed volume is 0.8% larger. In the measured cell, the relaxed fractional coordinates put every atom within 0.02 Å of its measured place.", "Measured: band gap 0 eV (Ti3P type, a metal, no gap).", "Measured: volume 17.22 Å³/atom (diffraction)."], "structure": {"origin_choice": 2, "cell": {"a": 10.307, "c": 5.229}, "sites": [["Nb", "8g", 0.0362, 0.5559, 0.2394], ["Nb", "8g", 0.1011, 0.2384, 0.0196], ["Nb", "8g", 0.1563, 0.6657, 0.7264], ["As", "8g", 0.0436, 0.2286, 0.521]], "relaxed_in": "r²SCAN", "before_relaxation": {"source": "a measured one from the Crystallography Open Database", "space_group": "P4_2/n", "origin_choice": 2, "cell": {"a": 10.294, "c": 5.199}, "sites": [["Nb", "8g", 0.0364, 0.5562, 0.2411], ["Nb", "8g", 0.1021, 0.2383, 0.0181], ["Nb", "8g", 0.1554, 0.6652, 0.7272], ["As", "8g", 0.043, 0.2286, 0.5203]]}}, "notes_on_the_results": {"notes": ["Through its 3 As, Nb1 shares edges with 3 Nb, and corners with 18 Nb (Nb–As–Nb 65 to 139°). Through its 4 As, Nb2 shares edges with 7 Nb, and corners with 18 Nb (Nb–As–Nb 67 to 154°). Through its 2 As, Nb3 shares corners with 16 Nb (Nb–As–Nb 65 to 147°).", "Learned potentials relaxed some other structures of this formula and put them higher, and DFT didn't calculate them, so one may still be lower. The nearest are in space groups C2/c and I-4, and are estimated to lie about 10 and 15 meV per atom higher.", "The relaxed crystal is itself among the listed phases, one from the Materials Project, and the Materials Project or the COD lists a sample in its space group.", "No lower state came from starting with parallel or opposed spins."]}, "run_times": {"relaxation_and_ground_state": ["The learned potential PET-MAD, first guess at the structure, which DFT may not use (32 atoms): 10 s on 4 vCPUs (AMD EPYC).", "r²SCAN single point, 9 runs (32 atoms): from 20 s (72 k-points, light settings) to 1.9 min (72 k-points, spin-polarised, light settings) on 4 vCPUs, summing to 8.4 min.", "r²SCAN single point, 3 runs (spin-polarised, light settings): from 34 s to 54 s (both of those: 32 atoms, 72 k-points) on 16 vCPUs, summing to 2.3 min.", "r²SCAN single point (32 atoms, 72 k-points, spin-polarised, light settings): 4 s on one H100 GPU.", "r²SCAN relaxation (32 atoms, 72 k-points, 6 steps): 66 s on 4 vCPUs (Intel Xeon 6975P-C).", "r²SCAN single point with band energies (32 atoms, 80 k-points, bands at 83 k-points): 38 s on 16 vCPUs (AMD EPYC).", "Together these used 85 vCPU-minutes and 4 s of an H100."]}}